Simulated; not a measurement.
{"formula": "NbIr", "space_group": "P4/mmm", "property": "electron–phonon coupling and superconductivity", "method": {"name": "An attempt at harmonic phonons and their coupling to the electrons by linear response in r²SCAN, without spin–orbit coupling", "program": "dft", "known_error": "In our tests, several metals that have been made had an imaginary phonon in PBEsol, and of the 48 that didn't, three had one in r²SCAN."}, "values": {"electron_phonon_coupling_lambda": null, "superconducting_temperature_K": null}, "structure": {"cell": {"a": 2.861, "c": 3.869}, "sites": [["Nb", "1a", 0, 0, 0], ["Ir", "1d", 0.5, 0.5, 0.5]], "relaxed_in": "r²SCAN", "starting_structure": "a measured one from the Crystallography Open Database"}, "ground_state": {"method": "r²SCAN", "program": "dft", "energy_above_hull_meV_per_atom": 0, "magnetic_order": "none"}, "notes_on_the_results": {"notes": ["No value is given. In r²SCAN it has an imaginary harmonic phonon, of 4.5i meV at q = (0.25, 0.25, 0.5) in the reciprocal axes of the cell that is given. The crystal may distort, or be held by its atoms' own motion, or the functional may be wrong. A mode this small can also come from too few k-points. In that phonon, Nb has 73% of the atoms' mean square displacement and Ir 27%. That displacement is 73% in the plane of a and b and 27% along c. Of the mean square motion between Nb and its nearest neighbours (Ir and Nb), 27% is along the bonds and the rest across them. The run stops at the first phonon past about 2.5i meV, so any that it hadn't reached may be more strongly imaginary. Spin–orbit coupling is left out, which may matter with Ir."]}, "run_times": {"this_property": ["r²SCAN single point (2 atoms, 256 k-points): 4 s on 4 vCPUs (AMD EPYC).", "r²SCAN relaxation, 2 runs (2 atoms): 11 s (2,800 k-points, 4 steps) and 14 s (6,760 k-points, 3 steps) on 4 vCPUs (AMD EPYC).", "r²SCAN DFPT electron–phonon coupling with its ground state, Boltzmann resistivity and Eliashberg equations, stopped early after an imaginary phonon (2 atoms, 864 k-points, 32-point q-mesh): 2.6 min on 16 vCPUs (AMD EPYC).", "Together these used 44 vCPU-minutes."]}}